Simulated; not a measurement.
{"formula": "Ho(CH3ON)2(HCO2)3", "space_group": "C2", "property": "electronic permittivity and Born charges", "method": {"name": "HSE06 perturbation theory, with the ions held, on the structure from r²SCAN", "program": "our DFT code", "known_error": "In our tests of HSE06 on 19 crystals without moments, the electronic permittivity was typically 2% from the measured one, and at worst 35% too low, but no tested crystal was molecular or hydrogen-bonded or had 4f in the core."}, "notes": ["The indices and the reflectance, at normal incidence, hold well below the gap and above the vibrations, and the polarisability is by Clausius and Mossotti's relation. A single permittivity is a mean over directions, and the single index and the reflectance follow from the mean electronic permittivity. The principal indices are listed lowest first, and the birefringence is their spread.", "Tensors have x along a and y in the plane of a and b, and a Born tensor is that of the atom at its site's listed position, with a row for each direction of the field. An element's sites are numbered in the structure's order.", "The structure's stability wasn't tested in HSE06.", "The remaining notes are on the crystal's structure and ground state.", "Another structure of this formula may hold other molecules, as an isomer does, and then isn't a form of the same compound.", "Ho is calculated as trivalent, with its 4f electrons held in the core, so their moment and levels are left out. Its PAW file is pslibrary's, regenerated with an added f projector that was set by agreement with VASP.", "The gap in r²SCAN is usually too narrow, but the 4f levels that are left out, above all Pr's and Tb's, can really lie inside a wide gap, and make the real one narrower still."], "caution": "The crystal's structure or ground state is in some doubt; see the notes after the results.", "values": {"electronic_permittivity": 2.48, "refractive_index": 1.58, "principal_refractive_indices": [1.551, 1.586, 1.591], "birefringence": 0.04, "reflectance_below_the_gap": 0.05, "electronic_polarisability_Å3_per_formula_unit": 19.3, "electronic_permittivity_tensor": [[2.41, 0, 0.03], [0, 2.51, 0], [0.03, 0, 2.52]], "born_charges_e": [{"site": "N", "mean": -1.02, "tensor": [[-0.63, -0.01, -0.1], [-0.23, -1.08, -0.69], [-0.26, -0.33, -1.34]]}, {"site": "H1", "mean": 0.06, "tensor": [[0.17, 0, 0.05], [0, -0.1, 0], [0.03, 0, 0.11]]}, {"site": "H2", "mean": 0.04, "tensor": [[0.08, 0.1, -0.09], [0.11, 0.01, 0.09], [-0.09, 0.08, 0.02]]}, {"site": "H3", "mean": 0.44, "tensor": [[0.44, -0.11, -0.03], [-0.18, 0.67, -0.08], [-0.1, 0.02, 0.23]]}, {"site": "H4", "mean": -0.01, "tensor": [[0.03, -0.01, -0.07], [-0.01, 0.05, -0.15], [-0.04, -0.16, -0.11]]}, {"site": "H5", "mean": 0.49, "tensor": [[0.41, 0, 0.09], [0.03, 0.29, -0.16], [0.16, -0.26, 0.78]]}, {"site": "Ho", "mean": 4.18, "tensor": [[4.51, 0, -0.19], [0, 3.95, 0], [-0.02, 0, 4.09]]}, {"site": "C1", "mean": 1.61, "tensor": [[0.68, 0, -0.99], [0, 1.17, 0], [-1.06, 0, 2.99]]}, {"site": "C2", "mean": 1.43, "tensor": [[0.55, -0.14, 0.28], [-0.23, 2.36, 0.88], [0.23, 1.13, 1.37]]}, {"site": "C3", "mean": 1.69, "tensor": [[2.75, -1.13, 0.24], [-1.26, 1.26, 0.43], [0.14, 0.43, 1.05]]}, {"site": "O1", "mean": -1.52, "tensor": [[-0.96, 0.26, 0.61], [0.12, -1.18, 0.07], [0.66, -0.49, -2.42]]}, {"site": "O2", "mean": -1.4, "tensor": [[-0.76, 0.06, -0.1], [0.27, -2.3, -0.47], [0, -1.0, -1.13]]}, {"site": "O3", "mean": -1.43, "tensor": [[-2.42, -0.48, -0.55], [-0.81, -0.96, -0.16], [-0.14, 0.11, -0.93]]}, {"site": "O4", "mean": -1.64, "tensor": [[-2.17, 1.17, 0.28], [1.03, -1.62, -0.35], [-0.03, -0.23, -1.12]]}]}, "structure": {"cell": {"a": 11.24, "b": 7.048, "c": 6.506, "beta": 108.93}, "sites": [["N", "4c", 0.151, 0, 0.9692], ["H", "2a", 0, 0.6039, 0], ["H", "4c", 0.0113, 0.978, 0.681], ["H", "4c", 0.1249, 0.1371, 0.9736], ["H", "4c", 0.1872, 0.148, 0.3881], ["H", "4c", 0.2197, 0.941, 0.0965], ["Ho", "2b", 0, 0.5179, 0.5], ["C", "2a", 0, 0.449, 0], ["C", "4c", 0.0884, 0.9002, 0.7979], ["C", "4c", 0.2386, 0.2195, 0.5421], ["O", "4c", 0.004, 0.3652, 0.831], ["O", "4c", 0.1116, 0.7322, 0.7652], ["O", "4c", 0.1473, 0.6857, 0.3713], ["O", "4c", 0.1755, 0.3309, 0.619]], "relaxed_in": "r²SCAN", "starting_structure": "a measured one from the Crystallography Open Database"}, "ground_state": {"method": "r²SCAN", "program": "our DFT code", "energy_above_hull_meV_per_atom": 121, "magnetic_order_without_4f_moments": "none"}, "notes_on_the_results": {"notes": ["The remaining notes are on the crystal's structure and ground state.", "Another structure of this formula, one from the Materials Project in space group C222_1, lies 7 meV per atom below the crystal."]}, "run_times": {"this_property": ["Our DFT code, HSE06 single point (25 atoms, 12 k-points): 2.1 min on 16 vCPUs (Intel Xeon).", "Our DFT code, HSE06 DFPT permittivity and Born charges with their ground state (25 atoms, 12 k-points): 4.8 min on 16 vCPUs (Intel Xeon).", "Together these used 1.8 vCPU-hours."]}}